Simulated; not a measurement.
{"formula": "BiI3", "space_group": "R-3", "property": "relaxed structure and ground state", "method": {"name": "AM05", "program": "VASP 6.6.1", "in_general": "The crystal is relaxed with density functional theory in VASP, a plane-wave PAW code, using AM05, a GGA functional, with spin. DFT starts from a learned potential's guess (PET-MAD or PET-OMat) where that lies near the starting structure, and from the starting structure too where the guess goes far. A few collinear magnetic orders are tried wherever a moment survives, and the relaxation keeps the starting symmetry unless such an order lowers it. All this is at 0 K, for perfectly ordered crystals, without zero-point energy, spin–orbit coupling, a Hubbard U or long-range dispersion forces. VASP gives the energies, forces and stresses, and our own optimiser moves the atoms and the cell, with the stress corrected for the finite cutoff.", "caveats": ["Spin–orbit coupling, which is left out, may narrow this gap. In our tests on 266 insulators with bismuth, pooled over methods from PBE and r²SCAN to hybrids and G₀W₀, it took 0.45 eV off the gap in the median, and up to 1.7."]}, "caution": "Some of these results are doubtful; see the notes after them.", "values": {"volume_Å3_per_atom": 78.88, "density_g_per_cm3": 3.1, "formation_energy_eV_per_atom": -0.467, "band_gap_eV": 2.63, "least_direct_gap_eV": 2.75, "magnetic_order": "none"}, "structure": {"cell": {"a": 7.774, "c": 36.164}, "sites": [["Bi", "6c", 0, 0, 0.1667], ["I", "18f", 0.0242, 0.3333, 0.8832]], "relaxed_in": "AM05", "starting_structure": "a measured one from the Crystallography Open Database", "before_relaxation": {"space_group": "R-3", "cell": {"a": 7.516, "c": 20.718}, "sites": [["Bi", "6c", 0, 0, 0.1667], ["I", "18f", 0.002, 0.3415, 0.9195]]}}, "measured": ["The calculation began from the structure of COD 8104287 (Zeitschrift für Kristallographie 123, 67, 1966)."], "notes_on_the_results": {"notes": ["Relaxed BiI₃: space group R-3, 8 atoms in the primitive cell, 78.88 Å³ per atom, 3.10 g/cm³", "Neighbours: Bi has 6 I at 3.09 Å [BiI₆ octahedron, angles 87 to 95°]. I has 2 Bi at 3.09 Å (93° apart).", "The strongest bonds, judged by their lengths, form layers.", "DFT ends in this structure from a learned potential's guess, which lay near the starting structure.", "Formation energy: −0.467 eV per atom, from rhombohedral Bi (space group R-3m) and solid I₂ (space group Cmce).", "Magnetism: no moments survive from a start with parallel spins.", "Band gap (AM05): 2.63 eV, indirect, from a point near k = (0.07, 0.17, 1.39) to the zone-boundary point k = (0, 0, 1.5). At their nearest, the two edges' k-points lie 0.20 Å⁻¹ apart. The least direct gap is 2.75 eV, at a point near k = (0, 0.11, 1.34). Spin–orbit coupling, which is left out, may narrow this gap. In our tests on 266 insulators with bismuth, pooled over methods from PBE and r²SCAN to hybrids and G₀W₀, it took 0.45 eV off the gap in the median, and up to 1.7. Here k is in the reciprocal axes of the conventional cell."], "on_the_method": {"caveats": ["Its layers, chains or molecules are all but unbound in this functional, so its volume probably depends on where the relaxation stopped."]}}, "run_times": {"this_calculation": ["VASP, AM05 single point (8 atoms, 16 k-points, spin-polarised, light settings): 25 s on 16 vCPUs (Intel Xeon).", "The learned potential PET-OMat, finite-difference Hessian to precondition DFT's relaxation, 4 runs (8 atoms): 8 to 12 s each on 4 vCPUs, summing to 41 s.", "VASP, AM05 relaxation, 4 runs (8 atoms): from 13 min (32 k-points, cell with vacuum, 3 steps) to 33 min (16 k-points, 9 steps) on 16 vCPUs, summing to 83 min.", "VASP, AM05 single point with band energies (8 atoms, 25 k-points, bands at 107 k-points, cell with vacuum): 16 min on 16 vCPUs (AMD EPYC).", "Together these used 27 vCPU-hours."]}}